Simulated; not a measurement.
{"film": "amorphous In–Ga oxide (In:Ga = 1:1)", "defect": "an oxygen vacancy", "method": "Plane-wave PAW DFT in VASP 6.6.1, with the potentials In_d, Ga_d_GW, Zn, O and H, at 450 eV, in a periodic amorphous cell of about 72 metal atoms, made self-consistent at the one k-point (¼, ¼, ¼). Each run begins with a rough one in PBEsol, which in a charged cell gives a BRMIX warning, as it starts from neutral atoms. Every run is a single point at a structure that r²SCAN relaxed in our DFT code, in a cell that a learned potential had quenched. A defect's structure is a minimum from a search about one site. It needn't be the lowest there, nor its charge the stable one. The cell has one defect for about 100 O, and a uniform background cancels any charge. Its O are matched to the perfect film's by the least movement, which also names any vacant site, and a distance from the defect is from the nearest of that site and its H. The O K edge is the absorption of X-rays by one O's 1s electron, in the dipole approximation, as the mean of three polarisations. The cell is made self-consistent, without spin, with a whole 1s electron or half of one taken from that O and from the cell, in the meta-GGA r²SCAN or LAK. With that density held, the empty levels are found at four special k-points. A line's energy is its level, plus the cost in total energy of the whole hole in the same functional, plus one constant for each method, which puts crystalline ZnO's highest peak at 537.6 eV, the median of seven published spectra, which span 1.1 eV. Lines are Gaussians, 1 eV wide at half height, and there are no vibrations or excitations of a second electron. Everything is for 528 to 548 eV. The edge is where the cross-section first reaches 0.25 Mb, the mean energy is weighted by it, and a peak is a maximum that stands out by 3% of the highest. An initial-state shift is the depth of r²SCAN's 1s level with no hole, less the mean in the perfect cell. For that, the levels of the half of the atoms that lie furthest from the defect are aligned with the perfect cell's. The O is the hydroxyl's, or at a vacancy the one within 4 Å whose level the vacancy changes most, up or down. It's compared with the O at the same site of the perfect film. A film's spectrum would be the mean over all its O. In, Ga and Zn count as bonded to O within 2.65, 2.35 and 2.5 Å, and to H within 2.45, 2.2 and 2.25, and H to O within 1.3.", "film's_making": "The film is modelled by 8 cubic, periodic and stoichiometric cells of 180 atoms, with no surface and no hydrogen of their own. A learned potential cooled each from a melt, at 10 K/ps from 1,900 to 700 K, at no pressure. r²SCAN relaxed the cells to zero pressure, though a cube keeps a shear stress of about 1 GPa, and aged them: it put a vacancy (neutral, and +2) or a proton at each O, or a hydride beside each metal atom, relaxed, undid that and relaxed again, and kept any form that was over 0.04 eV lower with no O–O or metal–metal bond. A wider search can still find lower ones. A sputtered or ALD film isn't made so, and its structure may differ.", "known_errors": "At three sites in r²SCAN with a whole hole, a 3×3×3 mesh in place of the four k-points changed the cross-section by 1% on average, and moved the edge and peaks by at most 0.1 eV, though a faint peak can come or go. No larger cell was tried, and no second code has repeated a spectrum.", "lab_check": "Six measured peaks of crystalline β-Ga₂O₃, In₂O₃ and Mg(OH)₂ were compared with our nearest ones. On the scale that we had fixed beforehand, from the highest peaks of ZnO and MgO, r²SCAN's with a whole hole were 1.0 eV off on average, or 30% of the peaks' spacing, which misses our bar of 15%. That matched different peaks of MgO, so after seeing the spectra we set the scale here on ZnO alone. On it the miss is 0.5 eV (15%) with a whole hole in either functional, which is no fresh test. Half a hole does as well on the oxides, but gives no separate first peak in the hydroxide. The heights weren't checked, and we found no measured spectrum of a film like these or of a defect.", "series": "O K edges: oxygen vacancies in amorphous In–Ga oxide (In:Ga = 1:1)", "cell": {"name": "cell 5, site 135", "atoms_with_no_defect": "In36 Ga36 O108", "side_Å": 13.21, "film's_density_g/cm³": 6.02}, "charge": "0", "metals_about_the_vacant_site_in_the_perfect_film": "In3Ga", "atoms_within_4_Å_of_the_defect_or_described_below,_by_their_numbers_in_this_cell,_xyz_in_Å": "the vacant site: 0.00 0.00 0.00; Ga 61: 0.68 -1.17 0.80; In 27: -1.98 -0.54 -0.58; In 24: 1.81 1.21 -0.84; O 117: 2.37 -0.21 0.64; O 148: -2.14 0.78 1.11; In 9: -0.61 2.17 1.36; O 160: -1.38 0.39 -2.38; O 164: 0.44 2.71 -0.45; O 163: 0.25 -1.10 2.61; O 123: 1.51 0.41 -2.66; O 73: 0.63 -3.07 0.35; In 16: 0.06 -1.09 -3.04; In 30: -1.82 -0.70 2.63; O 144: 1.26 2.00 2.26; O 134: -1.40 -2.31 -1.87; O 135: -2.55 -2.20 1.16; O 119: 1.67 -2.31 -2.33", "about_this_form": ["In r²SCAN this form's highest filled level lies 0.3 to 0.7 eV under the conduction edge. "], "O": "atom 164", "is": "the most changed O within 4 Å", "neighbours_(and_how_many_O_each_metal_has)": "Ga at 1.86 Å (5 O), In at 2.07 Å (4 O), In at 2.16 Å (5 O)", "from_the_defect_Å": 2.78, "in_the_perfect_film": "Ga at 1.86 Å (5 O), In at 2.09 Å (5 O), In at 2.19 Å (6 O)", "moved_from_there_Å": 0.23, "initial-state_shift_in_r²SCAN_eV": -0.07, "of_which_the_change_from_the_perfect_film_eV": 0.2, "absorption_in_the_perfect_film": {"cross-section_in_Mb_at_every_0.5_eV_from_528_eV": {"r²SCAN, whole hole": "0.00 0.00 0.00 0.00 0.00 0.02 0.07 0.20 0.43 0.66 0.80 0.88 0.82 0.70 0.66 0.69 0.73 0.70 0.71 0.78 0.80 0.78 0.73 0.68 0.55 0.45 0.44 0.43 0.40 0.37 0.35 0.31 0.28 0.28 0.30 0.34 0.38 0.39 0.43 0.50 0.52", "r²SCAN, half a hole": "0.00 0.00 0.00 0.00 0.02 0.05 0.13 0.27 0.44 0.58 0.71 0.79 0.78 0.78 0.78 0.82 0.78 0.75 0.80 0.89 0.98 1.01 0.96 0.85 0.68 0.61 0.60 0.58 0.53 0.48 0.43 0.38 0.36 0.33 0.34 0.38 0.40 0.43 0.51 0.56 0.55", "LAK, whole hole": "0.00 0.00 0.00 0.00 0.00 0.02 0.07 0.22 0.46 0.66 0.79 0.88 0.82 0.72 0.68 0.68 0.70 0.68 0.69 0.71 0.72 0.73 0.69 0.64 0.53 0.42 0.43 0.43 0.41 0.38 0.35 0.30 0.28 0.28 0.30 0.33 0.37 0.38 0.43 0.50 0.51"}, "peaks_in_eV_(and_Mb)": {"r²SCAN, whole hole": "533.5 (0.88), 536.0 (0.73), 538.0 (0.80)", "r²SCAN, half a hole": "535.5 (0.82), 538.3 (1.01)", "LAK, whole hole": "533.6 (0.88), 538.3 (0.73)"}, "edge_eV": {"r²SCAN, whole hole": 531.62, "r²SCAN, half a hole": 531.43, "LAK, whole hole": 531.57}, "mean_energy_eV": {"r²SCAN, whole hole": 538.58, "r²SCAN, half a hole": 538.8, "LAK, whole hole": 538.57}}, "absorption_with_the_defect": {"cross-section_in_Mb_at_every_0.5_eV_from_528_eV": {"r²SCAN, whole hole": "0.00 0.00 0.00 0.00 0.00 0.01 0.07 0.23 0.50 0.64 0.67 0.79 0.87 0.76 0.61 0.59 0.69 0.73 0.72 0.76 0.84 0.89 0.83 0.71 0.57 0.44 0.39 0.38 0.36 0.34 0.34 0.31 0.29 0.29 0.30 0.32 0.33 0.33 0.35 0.43 0.46", "r²SCAN, half a hole": "0.00 0.00 0.00 0.00 0.01 0.05 0.14 0.34 0.55 0.60 0.63 0.75 0.77 0.75 0.71 0.74 0.78 0.76 0.78 0.85 0.99 1.13 1.13 0.95 0.71 0.57 0.52 0.51 0.48 0.45 0.41 0.38 0.36 0.34 0.34 0.36 0.35 0.36 0.44 0.48 0.48", "LAK, whole hole": "0.00 0.00 0.00 0.00 0.00 0.01 0.07 0.24 0.51 0.64 0.67 0.80 0.87 0.75 0.61 0.60 0.68 0.71 0.69 0.71 0.77 0.83 0.78 0.67 0.55 0.42 0.38 0.37 0.36 0.35 0.34 0.31 0.29 0.29 0.30 0.31 0.32 0.32 0.36 0.43 0.46"}, "peaks_in_eV_(and_Mb)": {"r²SCAN, whole hole": "533.9 (0.87), 538.5 (0.89)", "r²SCAN, half a hole": "533.9 (0.78), 538.7 (1.15)", "LAK, whole hole": "533.9 (0.87), 538.5 (0.83)"}, "edge_eV": {"r²SCAN, whole hole": 531.53, "r²SCAN, half a hole": 531.3, "LAK, whole hole": 531.51}, "mean_energy_eV": {"r²SCAN, whole hole": 538.45, "r²SCAN, half a hole": 538.65, "LAK, whole hole": 538.44}}, "change_from_the_perfect_film_eV": {"edge": {"r²SCAN, whole hole": -0.09, "r²SCAN, half a hole": -0.13, "LAK, whole hole": -0.06}, "mean energy": {"r²SCAN, whole hole": -0.13, "r²SCAN, half a hole": -0.16, "LAK, whole hole": -0.12}}, "run_times": ["r²SCAN ground state, with core levels and field gradients, in VASP, 2 runs (179 to 180 atoms): 688 to 792 s each on 16 vCPUs (AMD EPYC, Intel Xeon).", "r²SCAN single point with a core hole, and its absorption at that density, in VASP, 2 runs (179 to 180 atoms): 1,819 to 3,423 s each on 16 vCPUs (AMD EPYC).", "r²SCAN single point with half a core hole, and its absorption at that density, in VASP, 2 runs (179 to 180 atoms): 2,642 to 3,379 s each on 16 vCPUs (AMD EPYC).", "LAK single point with a core hole, and its absorption at that density, in VASP, 2 runs (179 to 180 atoms): 2,622 to 2,761 s each on 16 vCPUs (AMD EPYC, Intel Xeon).", "LAK ground state, with core levels and field gradients, in VASP, 2 runs (179 to 180 atoms): 625 to 1,137 s each on 16 vCPUs (AMD EPYC)."]}